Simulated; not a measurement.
{"series": "Guests in place of Si at the coincidence interface of tetragonal MoSi2(110) with two sheets of graphene", "what_changes": "the guest", "about": "These values are gathered from the members' own records, and the series may have further members that aren't given here. A pair of members is compared in the methods that have both. The methods disagree on it if two put it in opposite orders, each by more than any stated margin, and it's otherwise too close to tell if one is within that margin. Signs are counted likewise. A percentage is null where the mean size is within the margin. Agreement between methods doesn't show that they're right.", "quantities": [{"quantity": "segregation energy, in eV: the guest's lowest form at the interface less its lowest in the bulk, so negative where it's bound", "methods_and_checks": ["r²SCAN+rVV10 relaxations, from a learned potential's search, with the other methods as single points on those structures, scaled to their own lattices. They're at 0 K, with one guest in a small periodic cell. A guest is kept to its named sort of site, in the bulk too, though it may prefer another. In our tests on 6 cases at interfaces, twice the area moved the lowest segregation energy by 0.04 eV on average (8% of the mean size, and at most 0.11 eV), and the change in the work of separation by 0.07 eV on average (8% of the mean size, and at most 0.18 eV). Harder searches on other potentials found a form over 0.05 eV lower, in the bulk or at the interface, in none of 20 random cases, and on the faces in 4 of 20. None of those tests had a compound wire or SiO2. The perfect crystal's energy, from which a segregation energy counts, is corrected to a cell of 432 sites, by a method's own change there, or else by that of r²SCAN (or RPBE, for RPBE+D4). In MoSi2 and WSi2 a defect's energy can converge slowly with the cell's size. So a weak binding's sign may differ at a lower coverage. Too few measurements could be compared to pass or fail our segregation energies at interfaces. Against the only one, a loosely measured enthalpy at Al's interface with Al₂O₃, r²SCAN bound the guest too weakly, by 57% of the measured size."], "members": [{"member": "B in place of Si", "r²SCAN+rVV10": -0.16, "rev-vdW-DF2": -0.1, "RPBE+D4": 0.0}, {"member": "C in place of Si", "r²SCAN+rVV10": -1.54, "rev-vdW-DF2": -1.41, "RPBE+D4": -1.47}, {"member": "Al in place of Si", "r²SCAN+rVV10": -0.28, "rev-vdW-DF2": -0.27, "RPBE+D4": -0.41}, {"member": "P in place of Si", "r²SCAN+rVV10": -0.37, "rev-vdW-DF2": -0.39, "RPBE+D4": -0.31}, {"member": "S in place of Si", "note": "In RPBE+D4, at the interface, the program questioned a state or an energy (dispersion_reference_change).", "r²SCAN+rVV10": -1.87, "rev-vdW-DF2": -1.69, "RPBE+D4": -1.41}, {"member": "Cl in place of Si", "note": "In RPBE+D4, at the interface, the program questioned a state or an energy (dispersion_reference_change).", "r²SCAN+rVV10": -3.85, "rev-vdW-DF2": -3.3, "RPBE+D4": -3.44}, {"member": "As in place of Si", "r²SCAN+rVV10": -0.8, "rev-vdW-DF2": -0.86, "RPBE+D4": -0.8}, {"member": "Mo in place of Si", "note": "In RPBE+D4, at the interface, the program questioned a state or an energy (dispersion_reference_change).", "r²SCAN+rVV10": -3.05, "rev-vdW-DF2": -2.96, "RPBE+D4": -3.24}, {"member": "Sb in place of Si", "r²SCAN+rVV10": -1.69, "rev-vdW-DF2": -1.72, "RPBE+D4": -1.7}], "agreement": {"margin": 0.05, "all methods": {"on_each_member's_sign": {"agree": 8, "disagree": 0, "too_close_to_tell": 1}, "on_each_pair's_order": {"agree": 33, "disagree": 3}}, "rev-vdW-DF2 against r²SCAN+rVV10": {"on_each_member's_sign": {"agree": 9, "disagree": 0}, "on_each_pair's_order": {"agree": 35, "disagree": 0, "too_close_to_tell": 1}, "mean_difference": 0.101, "mean_absolute_difference_as_percent_of_the_mean_size": 8.3, "mean_absolute_difference_in_changes_between_members_as_percent_of_their_mean_size": 12.8}, "RPBE+D4 against r²SCAN+rVV10": {"on_each_member's_sign": {"agree": 8, "disagree": 0, "too_close_to_tell": 1}, "on_each_pair's_order": {"agree": 33, "disagree": 3}, "mean_difference": 0.0922, "mean_absolute_difference_as_percent_of_the_mean_size": 10.9, "mean_absolute_difference_in_changes_between_members_as_percent_of_their_mean_size": 17.2}}}, {"quantity": "change in the ideal work of separation, in eV for each guest, when the interface is parted into two free faces, with the guest on the face of the wire", "methods_and_checks": ["r²SCAN+rVV10 relaxations, from a learned potential's search, with the other methods as single points on those structures, scaled to their own lattices. They're at 0 K, with one guest in a small periodic cell. A guest is kept to its named sort of site, in the bulk too, though it may prefer another. In our tests on 6 cases at interfaces, twice the area moved the lowest segregation energy by 0.04 eV on average (8% of the mean size, and at most 0.11 eV), and the change in the work of separation by 0.07 eV on average (8% of the mean size, and at most 0.18 eV). Harder searches on other potentials found a form over 0.05 eV lower, in the bulk or at the interface, in none of 20 random cases, and on the faces in 4 of 20. None of those tests had a compound wire or SiO2. This sort missed its lab check, of the sign of a guest's effect on adhesion. With the guest in the lowest form that counted on either face, r²SCAN (in some cases r²SCAN+rVV10) had the right sign in 12 of 13 cases where it lowers a measured adhesion, and in 6 of 11 where it raises one (3 of 11 before we found values on oxides' faces unsound, and stopped counting them). With the guest kept on the wire's face those were 9 of 13 and 9 of 11. Most of the measurements are loose, and a bare face can be far more reactive than a real one."], "members": [{"member": "C in place of Si", "r²SCAN+rVV10": 0.05, "rev-vdW-DF2": 0.02, "RPBE+D4": -0.01}, {"member": "Al in place of Si", "r²SCAN+rVV10": 0.01, "rev-vdW-DF2": 0.02, "RPBE+D4": 0.06}, {"member": "P in place of Si", "r²SCAN+rVV10": 0.0, "rev-vdW-DF2": 0.01, "RPBE+D4": 0.01}, {"member": "S in place of Si", "note": "In RPBE+D4, at the interface, the program questioned a state or an energy (dispersion_reference_change). In RPBE+D4, on the faces, the program questioned a state or an energy (dispersion_reference_change).", "r²SCAN+rVV10": -0.69, "rev-vdW-DF2": -0.58, "RPBE+D4": -0.67}, {"member": "Cl in place of Si", "note": "In RPBE+D4, at the interface, the program questioned a state or an energy (dispersion_reference_change). In RPBE+D4, on the faces, the program questioned a state or an energy (dispersion_reference_change).", "r²SCAN+rVV10": -1.09, "rev-vdW-DF2": -1.0, "RPBE+D4": -1.26}, {"member": "As in place of Si", "r²SCAN+rVV10": 0.0, "rev-vdW-DF2": -0.01, "RPBE+D4": 0.07}, {"member": "Mo in place of Si", "note": "In RPBE+D4, at the interface, the program questioned a state or an energy (dispersion_reference_change).", "r²SCAN+rVV10": 0.12, "rev-vdW-DF2": 0.13, "RPBE+D4": 0.2}, {"member": "Sb in place of Si", "r²SCAN+rVV10": -0.76, "rev-vdW-DF2": -0.71, "RPBE+D4": -0.61}], "agreement": {"margin": 0.05, "all methods": {"on_each_member's_sign": {"agree": 4, "disagree": 0, "too_close_to_tell": 4}, "on_each_pair's_order": {"agree": 21, "disagree": 1, "too_close_to_tell": 6}}, "rev-vdW-DF2 against r²SCAN+rVV10": {"on_each_member's_sign": {"agree": 4, "disagree": 0, "too_close_to_tell": 4}, "on_each_pair's_order": {"agree": 22, "disagree": 0, "too_close_to_tell": 6}, "mean_difference": 0.03, "mean_absolute_difference_as_percent_of_the_mean_size": 11.8, "mean_absolute_difference_in_changes_between_members_as_percent_of_their_mean_size": 10.9}, "RPBE+D4 against r²SCAN+rVV10": {"on_each_member's_sign": {"agree": 4, "disagree": 0, "too_close_to_tell": 4}, "on_each_pair's_order": {"agree": 21, "disagree": 1, "too_close_to_tell": 6}, "mean_difference": 0.0188, "mean_absolute_difference_as_percent_of_the_mean_size": 22.4, "mean_absolute_difference_in_changes_between_members_as_percent_of_their_mean_size": 21.5}}}, {"quantity": "change in the ideal work of separation, in eV for each guest, when the interface is parted into two free faces, with the guest on the face of the other material", "methods_and_checks": ["r²SCAN+rVV10 relaxations, from a learned potential's search, with the other methods as single points on those structures, scaled to their own lattices. They're at 0 K, with one guest in a small periodic cell. A guest is kept to its named sort of site, in the bulk too, though it may prefer another. In our tests on 6 cases at interfaces, twice the area moved the lowest segregation energy by 0.04 eV on average (8% of the mean size, and at most 0.11 eV), and the change in the work of separation by 0.07 eV on average (8% of the mean size, and at most 0.18 eV). Harder searches on other potentials found a form over 0.05 eV lower, in the bulk or at the interface, in none of 20 random cases, and on the faces in 4 of 20. None of those tests had a compound wire or SiO2. This sort missed its lab check, of the sign of a guest's effect on adhesion. With the guest in the lowest form that counted on either face, r²SCAN (in some cases r²SCAN+rVV10) had the right sign in 12 of 13 cases where it lowers a measured adhesion, and in 6 of 11 where it raises one (3 of 11 before we found values on oxides' faces unsound, and stopped counting them). With the guest kept on the wire's face those were 9 of 13 and 9 of 11. Most of the measurements are loose, and a bare face can be far more reactive than a real one."], "members": [{"member": "Mo in place of Si", "note": "In RPBE+D4, at the interface, the program questioned a state or an energy (dispersion_reference_change).", "r²SCAN+rVV10": 6.25, "rev-vdW-DF2": 6.95, "RPBE+D4": 6.81}, {"member": "Sb in place of Si", "r²SCAN+rVV10": 3.29, "rev-vdW-DF2": 3.45, "RPBE+D4": 3.79}], "agreement": {"margin": 0.05, "all methods": {"on_each_member's_sign": {"agree": 2, "disagree": 0}, "on_each_pair's_order": {"agree": 1, "disagree": 0}}, "rev-vdW-DF2 against r²SCAN+rVV10": {"on_each_member's_sign": {"agree": 2, "disagree": 0}, "on_each_pair's_order": {"agree": 1, "disagree": 0}, "mean_difference": 0.43, "mean_absolute_difference_as_percent_of_the_mean_size": 9.0, "mean_absolute_difference_in_changes_between_members_as_percent_of_their_mean_size": 18.2}, "RPBE+D4 against r²SCAN+rVV10": {"on_each_member's_sign": {"agree": 2, "disagree": 0}, "on_each_pair's_order": {"agree": 1, "disagree": 0}, "mean_difference": 0.53, "mean_absolute_difference_as_percent_of_the_mean_size": 11.1, "mean_absolute_difference_in_changes_between_members_as_percent_of_their_mean_size": 2.0}}}]}